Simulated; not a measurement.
{"formula": "Na2Hf(BO3)2", "space_group": "R-3", "property": "refractive index and optical absorption", "method": {"name": "r²SCAN by independent particles, moved to HSE06's gap, without excitons, local fields, phonons or spin–orbit coupling", "program": "dft", "known_error": "In our tests on 54 crystals with direct gaps over 1.2 eV, it missed the refractive index measured below the gap by 3% on average, while Abbe numbers were about a quarter too high, and absorption near the edge was often only half the measured."}, "notes": ["The onsets share the error of HSE06's gap. In our tests on 19 crystals other than halides to which it gave over 6 eV, HSE06 missed the measured gap, mostly an edge of absorption, by 0.65 eV on average, and was usually too narrow.", "The remaining notes are on the crystal's structure and ground state.", "The gap in r²SCAN is typically 20 to 30% too narrow, by our tests."], "values": {"refractive_index_at_long_wavelengths": 1.69, "electronic_permittivity": 2.87, "refractive_index_at_589_nm": 1.71, "refractive_index_at_589_nm_by_polarisation": {"across c": 1.73, "along c": 1.67}, "birefringence_at_long_wavelengths": 0.056, "birefringence_at_589_nm": 0.059, "abbe_number": 57, "onset_of_direct_absorption_at_1_per_μm_eV": 7.16, "onset_above_band_gap_eV": 0.51, "onset_of_direct_absorption_at_10_per_μm_eV": 7.45, "direct_absorption_at_589_nm_per_μm": 0, "efficiency_of_an_ideal_solar_cell_0.5_μm_thick_by_direct_absorption_percent": 0.0}, "structure": {"cell": {"a": 5.061, "c": 16.519}, "sites": [["Na", "6c", 0, 0, 0.1983], ["Hf", "3a", 0, 0, 0], ["B", "6c", 0, 0, 0.409], ["O", "18f", 0.0318, 0.4398, 0.2568]], "relaxed_in": "r²SCAN", "starting_structure": "a guess, made by putting other elements into another crystal's structure, and relaxing or resizing it with learned potentials"}, "ground_state": {"method": "r²SCAN", "program": "dft", "energy_above_hull_meV_per_atom": 0, "magnetic_order": "none"}, "notes_on_the_results": {"notes": ["Every transition is moved up by 1.16 eV, which makes the least direct gap 6.83 eV, as in HSE06. The band gap in HSE06 is 6.64 eV, and without phonons nothing is absorbed between the two.", "The transition across r²SCAN's least direct gap, at Γ, is weak: its Kane energy 2|p|²/m is 0.13 eV, as a mean over polarisations (0.00 across c and 0.40 along c). That is summed over the 2 transitions within about 0.03 eV of the lowest. The first transition at that point whose mean Kane energy is 1 eV or more lies 0.52 eV higher.", "Direct absorption that is under 1 per μm, but can still matter in a thick piece, begins at the least direct gap of 6.83 eV.", "The polarisations' onsets lie close together: their spread, from where one reaches 1 per μm to where all do, is 0.04 eV.", "Up to 14 eV, the mean ε₂, smoothed by 0.1 eV, has 5 peaks, of which the lowest in energy and the most prominent are 2.9 at 7.7 eV, 4.4 at 8.4 eV, 3.0 at 9.9 eV and 2.8 at 13.1 eV."]}, "run_times": {"this_property": ["HSE06 single point with band energies (11 atoms, 50 k-points, bands at 3 k-points): 7 s on 16 vCPUs (AMD EPYC).", "r²SCAN single point with independent-particle optics (11 atoms, 196 k-points, 79 bands, k·p interpolation between the k-points): 29 s on 4 vCPUs (AMD EPYC).", "r²SCAN single point with independent-particle optics (11 atoms, 196 k-points, 1 k-point for the optics, 26 empty bands): 9 s on 4 vCPUs (AMD EPYC).", "Together these used 4.4 vCPU-minutes."]}}